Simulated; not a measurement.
{"formula": "Tl2Cu2SnS4", "space_group": "Ibam", "property": "band gap under pressure", "method": {"name": "r²SCAN, from cells of slightly less and more volume with the shape and atoms relaxed, at 0 K", "program": "dft", "known_error": "In our tests of r²SCAN on nine mostly stiff crystals without moments, the gap's dE/d ln V was on average 1.0 eV from the measured one and its dE/dP 7 meV per GPa, though a soft crystal's error per GPa can be many times that."}, "notes": ["The slopes leave out spin–orbit coupling, which can change them.", "The remaining notes are on the crystal's structure and ground state.", "r²SCAN puts Cu's and Ag's filled d levels too high, so such a compound's gap is typically 0.6 to 1.1 eV too narrow, and can close.", "With spin–orbit coupling a gap in r²SCAN is usually too narrow, so it needn't be nearer the real one than the gap without."], "caution": "Some of these results are doubtful; see the notes after them.", "structure": {"cell": {"a": 5.29, "b": 11.503, "c": 13.614}, "sites": [["Tl", "8j", 0.2364, 0.3789, 0], ["Cu", "8g", 0, 0.2748, 0.25], ["Sn", "4a", 0, 0, 0.25], ["S", "16k", 0.2328, 0.1308, 0.1448]], "relaxed_in": "r²SCAN", "starting_structure": "a measured one from the Crystallography Open Database"}, "values": {"gap_slope_with_pressure_meV_per_GPa": -21.9, "gap_slope_with_log_volume_eV": 0.83, "least_direct_gap_slope_with_log_volume_eV": -0.4, "hydrostatic_bulk_modulus_GPa": 37.8}, "ground_state": {"method": "r²SCAN", "program": "dft", "energy_above_hull_meV_per_atom": 35, "band_gap_eV": 0.43, "band_gap_with_spin_orbit_eV": 0.32, "magnetic_order": "none"}, "notes_on_the_results": {"notes": ["With 2% less and more volume (steps of 0.02 in ln V), and the shape and atoms relaxed, the pressure changes by +0.79 and −0.72 GPa, which is a bulk modulus of 37.8 GPa. Each 1% of volume changes a by 0.16%, b by 0.45% and c by 0.39%.", "The r²SCAN gap changes by −18 meV when squeezed and by +15 meV when stretched, so dE/d ln V is 0.83 eV and dE/dP is −21.9 meV per GPa.", "The least direct gap changes by +8 meV when squeezed and by −8 meV when stretched, so its dE/d ln V is −0.40 eV and its dE/dP is 10.6 meV per GPa.", "A slope of under 1 eV in the volume is within the method's error, so even its sign is unsure."]}, "run_times": {"this_property": ["r²SCAN relaxation in a fixed cell, 8 runs (18 atoms, 135 k-points): from 14 s (1 step) to 27 s (4 steps) on 16 vCPUs (AMD EPYC), summing to 2.6 min.", "r²SCAN single point with band energies, 3 runs (18 atoms, 72 k-points): from 10 s (bands at 21 k-points) to 22 s (bands at 38 k-points) on 16 vCPUs, summing to 54 s.", "Together these used 56 vCPU-minutes."]}}